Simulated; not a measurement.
{"formula": "TlI", "space_group": "Pm-3m", "property": "relaxed structure and ground state", "method": {"name": "revPBE+D3", "program": "dft", "in_general": "The crystal is relaxed with density functional theory in a plane-wave PAW code, using revPBE+D3, with spin. That is revPBE, a GGA functional, with the D3(BJ) correction for dispersion forces. DFT starts from a learned potential's guess (PET-MAD or PET-OMat) where that lies near the starting structure, and from the starting structure too where the guess goes far. A few collinear magnetic orders are tried wherever a moment survives, and the relaxation keeps the starting symmetry unless such an order lowers it. All this is at 0 K, for perfectly ordered crystals, without zero-point energy, spin–orbit coupling or a Hubbard U.", "caveats": ["Spin–orbit coupling, which is left out, may narrow this gap. In our tests on 202 insulators with thallium, pooled over methods from PBE and r²SCAN to hybrids and G₀W₀, it took 0.15 eV off the gap in the median, and up to 1.0."]}, "caution": "Some of these results are doubtful; see the notes after them.", "structure": {"cell": {"a": 4.345}, "sites": [["Tl", "1a", 0, 0, 0], ["I", "1b", 0.5, 0.5, 0.5]], "relaxed_in": "revPBE+D3", "starting_structure": "a calculated one from the Materials Project", "before_relaxation": {"space_group": "Pm-3m", "cell": {"a": 4.238}, "sites": [["Tl", "1a", 0, 0, 0], ["I", "1b", 0.5, 0.5, 0.5]]}}, "values": {"volume_Å3_per_atom": 41.01, "density_g_per_cm3": 6.71, "formation_energy_eV_per_atom": -0.676, "band_gap_eV": 2.04, "least_direct_gap_eV": 2.28, "magnetic_order": "none"}, "notes_on_the_results": {"notes": ["Relaxed TlI: space group Pm-3m, 2 atoms in the primitive cell, 41.01 Å³ per atom, 6.71 g/cm³", "Neighbours: Tl has 8 I at 3.76 Å [TlI₈ cube]. I has 8 Tl at 3.76 Å.", "Formation energy: −0.676 eV per atom, from hcp Tl (space group P6_3/mmc) and solid I₂ (space group Cmce).", "D3's coefficients for Tl aren't steady in this crystal. As its lengths go from 85% to 102%, their change moves D3's energy by 99 meV per atom, by the program s-dftd3. In our tests of HSE06+D3, crystals in which it moved by over 8 meV per atom typically came out 2% larger in volume than in r²SCAN+rVV10, and others 3% smaller. So this cell and its energy may be false.", "Magnetism: no moments survive from a start with parallel spins.", "Band gap (revPBE+D3): 2.04 eV, indirect, from a point near k = (0.17, 0.17, 0.17) to R. The least direct gap is 2.28 eV, at X. Spin–orbit coupling, which is left out, may narrow this gap. In our tests on 202 insulators with thallium, pooled over methods from PBE and r²SCAN to hybrids and G₀W₀, it took 0.15 eV off the gap in the median, and up to 1.0. Here k is in the reciprocal axes of the conventional cell."], "on_the_method": {"caveats": ["D3's coefficients for Tl aren't steady in this crystal. As its lengths go from 85% to 102%, their change moves D3's energy by 99 meV per atom, by the program s-dftd3. In our tests of HSE06+D3, crystals in which it moved by over 8 meV per atom typically came out 2% larger in volume than in r²SCAN+rVV10, and others 3% smaller. So this cell and its energy may be false.", "D3's coefficients change steeply with this crystal's size, which may have given it a false cell, energy, modulus or magnetic order."]}}, "run_times": {"this_calculation": ["revPBE+D3 single point (2 atoms, 108 k-points, spin-polarised): 6 s on 4 vCPUs (Intel Xeon).", "revPBE+D3 relaxation, 2 runs (2 atoms): 5 s (500 k-points, 4 steps) and 6 s (108 k-points, 7 steps) on 4 vCPUs (Intel Xeon).", "revPBE+D3 single point with band energies, 3 runs (2 atoms, 108 k-points): from 1 s (bands at 7 k-points) to 2 s (bands at 18 k-points) on 4 vCPUs (Intel Xeon), summing to 5 s.", "s-dftd3, D3 dispersion energies at several volumes (2 atoms): 1 s on 4 vCPUs (AMD EPYC).", "Together these used 92 vCPU-seconds."]}}